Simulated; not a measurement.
{"formula": "KRu2O6", "space_group": "P-31m", "property": "electric field gradients and quadrupole couplings", "method": {"name": "r²SCAN", "program": "dft", "known_error": "In our tests on 74 crystals, none a known magnet or with a U, 83 quadrupole couplings lay typically 10% from the measured ones, but small ones can be far off, and in four salts with nearly degenerate d orbitals Fe's Mössbauer splittings were mostly 1.6 to 3 times too large."}, "notes": ["The gradients are for atoms at rest. Vzz is the tensor's principal value of largest size. A coupling is the size of eQVzz/h, for the isotope's tabulated quadrupole moment Q (Stone, IAEA, INDC(NDS)-0833, 2021).", "The remaining notes are on the crystal's structure and ground state.", "Without a U, r²SCAN can turn an insulating oxide or halide with moments into a metal.", "r²SCAN can give a metal moments that are too large, or that the real one lacks, and can choose the wrong order."], "caution": "Some of these results are doubtful; see the notes after them.", "values": {"sites": {"K": {"Vzz_1e21_V_per_m2": -1.2, "asymmetry": 0.06, "Vzz_axis": "along c", "isotope": "39K", "quadrupole_coupling_size_MHz": 1.75, "highest_NQR_line_MHz": 0.876}, "Ru": {"Vzz_1e21_V_per_m2": -1.58, "asymmetry": 0.33, "isotope": "101Ru", "quadrupole_coupling_size_MHz": 17.5, "highest_NQR_line_MHz": 5.15}, "O": {"Vzz_1e21_V_per_m2": -4.13, "asymmetry": 0.42, "isotope": "17O", "quadrupole_coupling_size_MHz": 2.56, "highest_NQR_line_MHz": 0.743}}}, "structure": {"cell": {"a": 5.197, "c": 5.807}, "sites": [["K", "1a", 0, 0, 0], ["Ru", "2d", "1/3", "2/3", 0.5], ["O", "6k", 0.3907, 0, 0.3195]], "relaxed_in": "r²SCAN", "starting_structure": "a calculated one from the Alexandria database"}, "ground_state": {"method": "r²SCAN", "program": "dft", "energy_above_hull_meV_per_atom": 36, "magnetic_order": "antiferromagnetic"}, "notes_on_the_results": {"notes": ["At Ru and O, a coarser mesh of k-points may change the gradient by up to a quarter, or by 0.04 × 10²¹ V/m² where it is small.", "The gradients are those of the magnetic state, whose order, uneven filling of the orbitals or slight distortion can give a site a gradient or an asymmetry that the structure's symmetry forbids. Where it makes a site's atoms differ, the largest is given. Vzz runs from −4.13 to −3.15 at O. An NQR line leaves out the hyperfine field of that order, which would split it.", "The remaining notes are on the crystal's structure and ground state.", "Another structure of this formula, one built by analogy with a form of KOs₂O₆, in space group P-1, lies 9 meV per atom below the crystal.", "In its magnetic order, a distortion strains the crystal by up to 0.9% and shifts atoms by up to 0.06 Å, which is averaged out in the structure that is given.", "The ground state leaves out spin–orbit coupling, which is strong on Ru, and can change or remove the moments, and with them the order and any gap."]}, "run_times": {"this_property": ["r²SCAN single point with electric field gradients, 2 runs (18 atoms, spin-polarised): 54 s (360 k-points) and 1.8 min (720 k-points) on 16 vCPUs (Intel Xeon)."]}}